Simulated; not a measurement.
{"case": "H as an interstitial at the interface of InAs on GaSb(001)", "method": "The results below are calculated by density functional theory, and not measured. Each follows the name of its functional. The learned potential PET-MAD relaxed 95 starting structures. From its lowest, the roomiest holes, forms found in other regions and displacements of the best, r²SCAN in our DFT code (PAW, 500 eV, Gaussian smearing of 0.1 eV) relaxed 31 to 0.02 eV/Å on a shifted 3×3 k-mesh, and gave the listed sites' values on 7×7. The cell keeps the clean superlattice's size. HSE06, also in our DFT code, ran on the whole cell at r²SCAN's structures. Its value is its difference from r²SCAN on 2×2, added to r²SCAN's. Taking that on 2×2 with another shift instead moves the energies and shifts that are given by up to 0.03 eV. Band edges are the bulk crystal's in the same functional, placed in the cell by the potential at its atoms. A site has spin only where a moment is given. Nothing has spin–orbit coupling.", "check_against_measurements": "Eight partition energies, of B, P and As between Si or Ge and SiGe and of Be and Zn at junctions on GaAs and InP, were compared with values worked out from measured concentrations, after scaling to the measured alloy where that differed. r²SCAN had the preferred side right in all eight and missed them by 0.05 eV (root mean square), and HSE06 by 0.07 eV, against 0.12 eV for guessing no preference. Arsenic was tested only against Ge, and the values on Si are means over two ordered alloys, of which that with 25% Ge gave P no preference. No measurement tested the segregation energies to the interface itself, the shifts, the offsets, any interstitial, any other dopant or host, or any other sort of junction.", "numerical_checks": "In 13 cases at such junctions, r²SCAN single points in VASP came within 0.02 eV of our DFT code's for one segregation energy each and any shift, and a finer k-mesh moved those by up to 0.02 eV. A longer search found no lower site for that energy. In eight more, with Li, Na, Cu, Br, Tl, Pb, Sc and Cd, r²SCAN in VASP came within 0.03 eV.", "limits": "This is one ordered interface at 0 K, with one dopant atom in each cell. It has no steps, dislocations, vacancies, clusters or second phases, which can dominate a real sample, and nothing tests whether so much of the dopant would dissolve.", "interface": "Calculated figures here are r²SCAN's, unless another method is named. The cell is a coherent (001) superlattice of 32 Å of GaSb and 29 Å of InAs, in the zinc-blende structure, at r²SCAN's lattice constant of GaSb (a = 6.132 Å). The InAs is stretched by 0.4% in the plane. Both interfaces have In–Sb bonds. In r²SCAN the clean cell has no gap on a k-mesh through Γ, so a small shift of the bands can move charge between the layers. The atoms and the period were relaxed in r²SCAN from the ideal lattice's sites. No intermixed or stepped interface was tried, and there are no dislocations.", "definitions": "The segregation energy is that of the cell with H on the lowest site found at the interface, less that with it on the lowest found in one side's interior, both as an interstitial. It is negative where the dopant prefers the interface, which reaches from about 3.2 Å under the boundary to 3.2 Å over it. The boundary is the height at which GaSb, below, meets InAs. The energies in sites count from that lowest site at the interface. Every cell is neutral and has one dopant, so in an interior too the dopants form a sheet. Its carriers can pass to the other side, 1 to 2 nm away, so that reference isn't a bulk crystal's at a set Fermi level. The shift is the rise that the dopant gives to the bands of InAs against those of GaSb, from the electrostatic potential at each side's deep atoms, followed along its slope to the boundary. Only one of the cell's two interfaces is doped. An offset is the edge of InAs less that of GaSb. It wasn't tried in place of Sb, Ga, In or As, where it may lie lower.", "warnings": ["There is no value at a lower density, so how far the results are from a lone dopant's is untested."], "dopant_density_in_1e14_per_cm2": 1.33, "segregation_energy_eV": {"from the interior of GaSb": {"r2SCAN": -0.02, "HSE06": -0.02}, "from the interior of InAs": {"r2SCAN": -0.06, "HSE06": -0.04}}, "band_offset_shift_eV": {"r2SCAN": null, "HSE06": null}, "lowest_site_at_the_interface": {"relaxed_in": "r2SCAN", "place": "the interface", "sort": "as an interstitial", "height_over_the_boundary_A": -3.2, "neighbours": "1 Ga at 1.66 Å and 1 Sb at 1.92 Å"}, "partition_energy_eV": {"inside InAs less inside GaSb": {"r2SCAN": 0.04, "HSE06": 0.03}}, "band_offsets_eV": {"r2SCAN": {"clean": {"valence": -0.4, "conduction": -0.77}}, "HSE06": {"clean": {"valence": -0.42, "conduction": -0.87}}}, "sites": [{"relaxed_in": "r2SCAN", "place": "the interior of GaSb", "sort": "as an interstitial", "height_over_the_boundary_A": -16.2, "neighbours": "1 Ga at 1.61 Å", "largest_move_of_another_atom_A": 0.9, "counts_as_the_interface": false, "energy_eV": {"r2SCAN": 0.14}}, {"relaxed_in": "r2SCAN", "place": "the interior of GaSb", "sort": "as an interstitial", "height_over_the_boundary_A": -15.5, "neighbours": "1 Ga at 1.65 Å and 1 Sb at 1.93 Å", "counts_as_the_interface": false, "energy_eV": {"r2SCAN": 0.02, "HSE06": 0.02}}, {"relaxed_in": "r2SCAN", "place": "the interface", "sort": "as an interstitial", "height_over_the_boundary_A": -3.2, "neighbours": "1 Ga at 1.66 Å and 1 Sb at 1.92 Å", "counts_as_the_interface": true, "energy_eV": {"r2SCAN": 0.0, "HSE06": 0.0}, "band_offset_shift_eV": {"r2SCAN": null, "HSE06": null}}, {"relaxed_in": "r2SCAN", "place": "the interface", "sort": "as an interstitial", "height_over_the_boundary_A": -2.0, "neighbours": "1 Sb at 1.80 Å", "moment_muB": {"r2SCAN": null}, "counts_as_the_interface": true, "energy_eV": {"r2SCAN": null}, "band_offset_shift_eV": {"r2SCAN": null}}, {"relaxed_in": "r2SCAN", "place": "the interface", "sort": "as an interstitial", "height_over_the_boundary_A": -1.6, "neighbours": "1 Ga at 1.66 Å and 1 Sb at 1.93 Å", "largest_move_of_another_atom_A": 0.6, "moment_muB": {"r2SCAN": null}, "counts_as_the_interface": true, "energy_eV": {"r2SCAN": null}, "band_offset_shift_eV": {"r2SCAN": null}}, {"relaxed_in": "r2SCAN", "place": "the interface", "sort": "as an interstitial", "height_over_the_boundary_A": 1.2, "neighbours": "1 As at 1.56 Å", "moment_muB": {"r2SCAN": 0.9}, "counts_as_the_interface": true, "energy_eV": {"r2SCAN": 0.1, "HSE06": 0.01}, "band_offset_shift_eV": {"r2SCAN": 0.02, "HSE06": 0.03}}, {"relaxed_in": "r2SCAN", "place": "the interior of InAs", "sort": "as an interstitial", "height_over_the_boundary_A": 13.4, "neighbours": "1 As at 1.57 Å", "moment_muB": {"r2SCAN": 0.9}, "counts_as_the_interface": false, "energy_eV": {"r2SCAN": 0.14}}, {"relaxed_in": "r2SCAN", "place": "the interior of InAs", "sort": "as an interstitial", "height_over_the_boundary_A": 15.1, "neighbours": "1 As at 1.56 Å and 1 In at 2.01 Å", "counts_as_the_interface": false, "energy_eV": {"r2SCAN": 0.06, "HSE06": 0.04}}], "change_in_an_electrons_potential_energy": {"about": "In r²SCAN, with the dopant on that lowest site: the median over the other atoms in slices of 4 Å, against the deep atoms of GaSb.", "height_over_the_boundary_A": [-30, -26, -22, -18, -14, -10, -6, -2, 2, 6, 10, 14, 18, 22, 26, 28], "eV": [0.07, 0.06, 0.04, 0.01, -0.02, -0.05, -0.13, -0.13, -0.05, 0.01, 0.05, 0.08, 0.1, 0.1, 0.1, 0.09]}, "why_null": ["For r²SCAN's shift, HSE06's shift and a shift in sites: the doped cell has a partly filled band or bent bands, so that the shift depends on where it's read.", "For an energy in sites and a shift in sites: a run gave no sound result."], "structures": {"about": "Cartesian positions in Å, both relaxed in r²SCAN. The doped one has the lowest site at the interface, and began from PET-MAD's relaxed structure. Atoms count from 1.", "cell": [[8.672, 0.0, 0.0], [0.0, 8.672, 0.0], [0.0, 0.0, 61.5355]], "boundary_z": 32.34, "clean": ["Sb -0.001 2.169 0.822", "Sb -0.002 6.504 0.822", "Sb 4.335 2.169 0.822", "Sb 4.335 6.505 0.823", "Ga -0.002 0.000 2.342", "Ga -0.001 4.337 2.342", "Ga 4.335 0.001 2.343", "Ga 4.334 4.337 2.342", "Sb 2.166 0.001 3.878", "Sb 2.167 4.337 3.879", "Sb 6.503 0.001 3.879", "Sb 6.503 4.337 3.878", "Ga 2.166 2.169 5.411", "Ga 2.167 6.505 5.411", "Ga 6.503 2.169 5.411", "Ga 6.502 6.505 5.411", "Sb -0.001 2.169 6.945", "Sb -0.001 6.505 6.944", "Sb 4.335 2.169 6.944", "Sb 4.335 6.505 6.945", "Ga -0.001 0.001 8.478", "Ga -0.001 4.337 8.478", "Ga 4.335 0.001 8.478", "Ga 4.335 4.337 8.478", "Sb 2.167 0.001 10.011", "Sb 2.167 4.337 10.012", "Sb 6.503 0.001 10.012", "Sb 6.503 4.337 10.011", "Ga 2.167 2.169 11.545", "Ga 2.167 6.505 11.545", "Ga 6.503 2.169 11.545", "Ga 6.503 6.505 11.545", "Sb -0.001 2.169 13.078", "Sb -0.001 6.505 13.078", "Sb 4.335 2.169 13.078", "Sb 4.335 6.505 13.078", "Ga -0.001 0.001 14.612", "Ga -0.001 4.337 14.612", "Ga 4.335 0.001 14.612", "Ga 4.335 4.337 14.612", "Sb 2.167 0.001 16.145", "Sb 2.167 4.337 16.145", "Sb 6.503 0.001 16.145", "Sb 6.503 4.336 16.145", "Ga 2.167 2.169 17.678", "Ga 2.167 6.505 17.678", "Ga 6.503 2.168 17.679", "Ga 6.503 6.504 17.678", "Sb 0.000 2.168 19.212", "Sb -0.001 6.504 19.212", "Sb 4.335 2.168 19.212", "Sb 4.335 6.504 19.212", "Ga 0.000 0.000 20.745", "Ga 0.000 4.336 20.745", "Ga 4.336 0.000 20.745", "Ga 4.336 4.336 20.745", "Sb 2.168 0.000 22.279", "Sb 2.168 4.336 22.279", "Sb 6.504 0.000 22.279", "Sb 6.504 4.336 22.279", "Ga 2.168 2.168 23.812", "Ga 2.168 6.504 23.812", "Ga 6.504 2.168 23.812", "Ga 6.504 6.504 23.812", "Sb 0.000 2.168 25.345", "Sb 0.000 6.504 25.345", "Sb 4.336 2.168 25.345", "Sb 4.336 6.504 25.345", "Ga 0.000 0.000 26.879", "Ga 0.000 4.336 26.879", "Ga 4.336 0.000 26.879", "Ga 4.336 4.336 26.879", "Sb 2.168 0.000 28.411", "Sb 2.168 4.336 28.412", "Sb 6.504 0.000 28.412", "Sb 6.504 4.336 28.412", "Ga 2.168 2.168 29.947", "Ga 2.168 6.504 29.948", "Ga 6.504 2.168 29.948", "Ga 6.504 6.504 29.948", "Sb 0.000 2.168 31.468", "Sb 0.000 6.504 31.467", "Sb 4.336 2.168 31.467", "Sb 4.336 6.504 31.468", "In 0.000 0.000 33.227", "In 0.000 4.336 33.226", "In 4.336 0.000 33.226", "In 4.335 4.336 33.227", "As 2.168 0.000 34.748", "As 2.167 4.336 34.749", "As 6.504 0.000 34.748", "As 6.504 4.336 34.748", "In 2.168 2.168 36.273", "In 2.168 6.504 36.273", "In 6.504 2.168 36.272", "In 6.503 6.504 36.273", "As -0.001 2.168 37.792", "As 0.000 6.504 37.792", "As 4.336 2.167 37.792", "As 4.336 6.504 37.792", "In 0.000 0.000 39.313", "In -0.001 4.336 39.313", "In 4.336 0.000 39.313", "In 4.336 4.335 39.313", "As 2.168 0.000 40.833", "As 2.168 4.335 40.833", "As 6.504 0.000 40.833", "As 6.503 4.336 40.833", "In 2.168 2.168 42.353", "In 2.168 6.503 42.353", "In 6.504 2.168 42.353", "In 6.504 6.504 42.353", "As 0.000 2.167 43.873", "As 0.000 6.503 43.873", "As 4.336 2.168 43.873", "As 4.336 6.504 43.873", "In 0.000 -0.001 45.393", "In 0.000 4.335 45.392", "In 4.336 0.000 45.393", "In 4.336 4.336 45.393", "As 2.168 0.000 46.912", "As 2.168 4.336 46.913", "As 6.504 0.000 46.913", "As 6.504 4.335 46.912", "In 2.168 2.168 48.432", "In 2.168 6.504 48.433", "In 6.504 2.168 48.433", "In 6.504 6.503 48.432", "As 0.000 2.167 49.952", "As -0.001 6.504 49.952", "As 4.336 2.168 49.952", "As 4.336 6.504 49.953", "In 0.000 -0.001 51.473", "In 0.000 4.336 51.472", "In 4.336 0.000 51.472", "In 4.335 4.336 51.473", "As 2.168 0.000 52.992", "As 2.167 4.336 52.993", "As 6.503 0.000 52.992", "As 6.504 4.336 52.992", "In 2.167 2.167 54.512", "In 2.168 6.504 54.512", "In 6.504 2.168 54.512", "In 6.503 6.504 54.512", "As -0.001 2.168 56.033", "As -0.001 6.504 56.033", "As 4.335 2.168 56.033", "As 4.335 6.504 56.033", "In -0.001 -0.001 57.552", "In -0.001 4.336 57.552", "In 4.335 0.000 57.552", "In 4.334 4.336 57.552", "As 2.167 0.000 59.077", "As 2.167 4.336 59.078", "As 6.503 0.000 59.077", "As 6.503 4.336 59.076", "In 2.167 2.168 60.599", "In 2.167 6.504 60.599", "In 6.503 2.168 60.599", "In 6.502 6.503 60.598"], "doped": ["Sb 0.000 2.170 0.837", "Sb 0.000 6.506 0.837", "Sb 4.336 2.170 0.837", "Sb 4.336 6.506 0.837", "Ga 0.000 0.001 2.354", "Ga 0.000 4.337 2.354", "Ga 4.336 0.001 2.353", "Ga 4.336 4.337 2.354", "Sb 2.168 -0.002 3.886", "Sb 2.168 4.334 3.887", "Sb 6.504 -0.002 3.887", "Sb 6.504 4.334 3.887", "Ga 2.168 2.165 5.415", "Ga 2.168 6.501 5.416", "Ga 6.504 2.165 5.416", "Ga 6.504 6.501 5.417", "Sb 0.001 2.161 6.946", "Sb 0.001 6.498 6.947", "Sb 4.336 2.161 6.946", "Sb 4.336 6.498 6.947", "Ga 0.001 -0.007 8.477", "Ga 0.001 4.328 8.475", "Ga 4.336 -0.007 8.477", "Ga 4.335 4.328 8.475", "Sb 2.168 -0.010 10.008", "Sb 2.168 4.325 10.007", "Sb 6.504 -0.010 10.006", "Sb 6.504 4.323 10.003", "Ga 2.169 2.157 11.539", "Ga 2.168 6.492 11.537", "Ga 6.505 2.157 11.536", "Ga 6.504 6.490 11.532", "Sb -0.001 2.153 13.068", "Sb -0.002 6.486 13.064", "Sb 4.338 2.153 13.068", "Sb 4.339 6.486 13.064", "Ga -0.004 -0.020 14.593", "Ga -0.001 4.321 14.599", "Ga 4.341 -0.020 14.593", "Ga 4.338 4.321 14.599", "Sb 2.169 -0.029 16.114", "Sb 2.169 4.316 16.126", "Sb 6.505 -0.022 16.130", "Sb 6.505 4.317 16.133", "Ga 2.169 2.135 17.638", "Ga 2.169 6.484 17.657", "Ga 6.505 2.145 17.660", "Ga 6.505 6.484 17.666", "Sb 0.012 2.133 19.178", "Sb 0.005 6.481 19.194", "Sb 4.326 2.133 19.178", "Sb 4.332 6.481 19.194", "Ga 0.002 -0.022 20.728", "Ga 0.019 4.298 20.703", "Ga 4.335 -0.022 20.727", "Ga 4.318 4.297 20.703", "Sb 2.168 -0.021 22.267", "Sb 2.168 4.314 22.264", "Sb 6.504 -0.036 22.255", "Sb 6.504 4.264 22.194", "Ga 2.168 2.147 23.801", "Ga 2.168 6.484 23.805", "Ga 6.504 2.141 23.783", "Ga 6.504 6.415 23.715", "Sb -0.005 2.166 25.335", "Sb -0.038 6.454 25.288", "Sb 4.341 2.166 25.335", "Sb 4.374 6.454 25.288", "Ga -0.090 -0.045 26.793", "Ga -0.005 4.332 26.886", "Ga 4.425 -0.044 26.793", "Ga 4.340 4.333 26.887", "Sb 2.167 -0.505 28.058", "Sb 2.167 4.341 28.417", "Sb 6.503 0.024 28.445", "Sb 6.503 4.353 28.428", "Ga 2.167 2.386 30.173", "Ga 2.167 6.431 30.021", "Ga 6.503 2.211 29.989", "Ga 6.503 6.521 29.970", "Sb -0.050 2.255 31.577", "Sb -0.013 6.564 31.509", "Sb 4.385 2.254 31.577", "Sb 4.347 6.564 31.509", "In -0.003 0.057 33.290", "In -0.030 4.428 33.317", "In 4.336 0.057 33.289", "In 4.363 4.428 33.317", "As 2.166 0.047 34.804", "As 2.166 4.393 34.800", "As 6.502 0.044 34.814", "As 6.502 4.418 34.858", "In 2.166 2.223 36.325", "In 2.166 6.553 36.336", "In 6.502 2.217 36.336", "In 6.502 6.578 36.376", "As 0.001 2.216 37.848", "As 0.009 6.560 37.867", "As 4.331 2.216 37.848", "As 4.323 6.560 37.867", "In 0.005 0.056 39.381", "In 0.000 4.382 39.372", "In 4.327 0.056 39.381", "In 4.332 4.382 39.372", "As 2.166 0.050 40.903", "As 2.166 4.378 40.891", "As 6.502 0.047 40.888", "As 6.502 4.379 40.887", "In 2.166 2.216 42.419", "In 2.166 6.546 42.410", "In 6.502 2.212 42.409", "In 6.502 6.547 42.405", "As -0.005 2.208 43.928", "As -0.004 6.541 43.924", "As 4.336 2.208 43.928", "As 4.335 6.541 43.924", "In -0.003 0.036 45.443", "In -0.004 4.375 45.445", "In 4.334 0.036 45.443", "In 4.336 4.375 45.445", "As 2.166 0.031 46.958", "As 2.166 4.368 46.959", "As 6.502 0.031 46.960", "As 6.502 4.369 46.962", "In 2.166 2.198 48.476", "In 2.166 6.535 48.477", "In 6.502 2.198 48.477", "In 6.502 6.535 48.479", "As -0.001 2.193 49.993", "As -0.001 6.529 49.994", "As 4.334 2.193 49.993", "As 4.333 6.529 49.994", "In -0.001 0.024 51.511", "In -0.001 4.360 51.510", "In 4.334 0.024 51.511", "In 4.334 4.360 51.510", "As 2.166 0.019 53.028", "As 2.166 4.355 53.027", "As 6.502 0.019 53.027", "As 6.502 4.355 53.027", "In 2.167 2.186 54.544", "In 2.167 6.522 54.544", "In 6.503 2.186 54.544", "In 6.503 6.522 54.543", "As -0.001 2.182 56.061", "As -0.001 6.518 56.061", "As 4.335 2.182 56.061", "As 4.335 6.518 56.061", "In -0.001 0.013 57.577", "In -0.001 4.349 57.577", "In 4.335 0.013 57.577", "In 4.335 4.349 57.577", "As 2.167 0.009 59.099", "As 2.167 4.344 59.099", "As 6.503 0.008 59.099", "As 6.503 4.344 59.099", "In 2.168 2.176 60.617", "In 2.168 6.512 60.617", "In 6.504 2.176 60.617", "In 6.504 6.512 60.617", "H 2.167 1.037 29.206"]}, "run_times": ["r²SCAN relaxation in our DFT code, 28 runs (160 to 161 atoms): 464 to 1,384 s each on 16 vCPUs (AMD EPYC).", "search of the dopant's sites with the learned potential PET-MAD (160 atoms): 331 s on 16 vCPUs (AMD EPYC).", "r²SCAN relaxation in our DFT code, 7 runs (161 atoms): 585 to 1,584 s each on 32 vCPUs (AMD EPYC).", "run in our DFT code that needed a larger machine, 2 runs (161 atoms): 358 to 2,252 s each on 32 vCPUs (AMD EPYC).", "r²SCAN relaxation in our DFT code, 2 runs (161 atoms): 462 to 4,874 s each on 60 vCPUs (AMD EPYC, Intel Xeon).", "r²SCAN single point in our DFT code, 6 runs (161 atoms): 343 to 691 s each on 32 vCPUs (AMD EPYC).", "r²SCAN single point in our DFT code, 7 runs (160 to 161 atoms): 417 to 1,672 s each on 60 vCPUs (AMD EPYC, Intel Xeon).", "run in our DFT code that needed a larger machine, 2 runs (161 atoms): 1,485 to 2,870 s each on 60 vCPUs (AMD EPYC, Intel Xeon).", "HSE06 single point in our DFT code, 10 runs (160 to 161 atoms): 143 to 1,021 s each on 60 vCPUs (AMD EPYC, Intel Xeon).", "r²SCAN single point in our DFT code, 10 runs (160 to 161 atoms): 92 to 282 s each on 16 vCPUs (AMD EPYC).", "r²SCAN band edges of a bulk crystal in our DFT code, 4 runs (2 atoms): 5 to 9 s each on 16 vCPUs (AMD EPYC).", "HSE06 band edges of a bulk crystal in our DFT code, 2 runs (2 atoms): 11 to 12 s each on 16 vCPUs (AMD EPYC)."]}